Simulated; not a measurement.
{"formula": "MnInGaO4", "space_group": "Imma", "property": "infrared spectrum", "method": {"name": "r²SCAN+U (U = 1.7 eV on Mn), from the harmonic vibrations at Γ and the Born charges, with those charges from Berry phases, and with the electronic permittivity in HSE06", "program": "dft", "known_error": "In our tests of r²SCAN on 200 measured infrared and Raman lines of 41 crystals, half of the frequencies were within 1.6% and nine in ten within 7%, soft ones worst, but no intensity was compared with a measurement; none of those tests was on a magnet."}, "notes": ["In our tests HSE06's electronic permittivity was 5% below the measured one in MnO, and 7 to 25% below PBEsol+U's in four oxides.", "By symmetry, the optical modes are 5Ag + 2B1g + 4B2g + 4B3g, seen in Raman spectra alone; 8B1u + 6B2u + 6B3u, seen in infrared spectra alone; and 4Au, seen in neither.", "Only a few kinds of bond are examined in naming a mode's motion, so it may also stretch others.", "The lines are at their harmonic, transverse frequencies. Stability away from Γ wasn't calculated. Intensities are areas, averaged over directions and for a mole of the formula as it's written. A relative one has the largest as 100, and is null where symmetry forbids the line. Brackets give the direction of the field that is absorbed. Only the main shares of the kinetic energy are given.", "The remaining notes are on the crystal's structure and ground state.", "In our tests on oxides of divalent Mn or Ni, the gap in r²SCAN with a U was mostly too narrow, by up to 1.8 eV.", "r²SCAN+U can choose the wrong magnetic order, or give one to a crystal that really has none."], "caution": "Some of these results are doubtful; see the notes after them.", "structure": {"cell": {"a": 6.041, "b": 6.292, "c": 8.705}, "sites": [["Mn", "4c", 0.25, 0.25, 0.25], ["In", "4a", 0, 0, 0], ["Ga", "4e", 0, 0.25, 0.633], ["O", "8h", 0, -0.001, 0.2484], ["O", "8i", 0.2494, 0.25, 0.9986]], "relaxed_in": "r²SCAN+U (U = 1.7 eV on Mn)", "starting_structure": "a calculated one from the Alexandria database"}, "values": {"infrared_active_lines": 20, "strongest_line_cm-1": 376, "its_intensity_km_per_mol": 754, "total_intensity_km_per_mol": 4586, "highest_polar_longitudinal_frequency_cm-1": 667, "lines": [{"frequency_cm-1": 91, "symmetry": "B2u (∥ b)", "relative_intensity": 0, "raman_active": false, "kinetic_energy": "In 71%, Mn 21%"}, {"frequency_cm-1": 92, "symmetry": "Au", "relative_intensity": null, "raman_active": false, "kinetic_energy": "In 66%, Mn 27%"}, {"frequency_cm-1": 93, "symmetry": "B3u (∥ a)", "relative_intensity": 0, "raman_active": false, "kinetic_energy": "Mn 71%, In 21%"}, {"frequency_cm-1": 155, "symmetry": "B2u (∥ b)", "relative_intensity": 0, "raman_active": false, "kinetic_energy": "In 54%, Ga 30%"}, {"frequency_cm-1": 158, "symmetry": "B1u (∥ c)", "relative_intensity": 0, "raman_active": false, "kinetic_energy": "Mn 36%, In 30%, Ga 26%"}, {"frequency_cm-1": 179, "symmetry": "B1u (∥ c)", "relative_intensity": 0, "raman_active": false, "kinetic_energy": "Mn 48%, In 47%"}, {"frequency_cm-1": 181, "symmetry": "B3u (∥ a)", "relative_intensity": 2, "raman_active": false, "kinetic_energy": "Mn 54%, Ga 33%"}, {"frequency_cm-1": 183, "symmetry": "Au", "relative_intensity": null, "raman_active": false, "kinetic_energy": "Mn 70%, In 28%"}, {"frequency_cm-1": 184, "symmetry": "B3g", "relative_intensity": null, "raman_active": true, "kinetic_energy": "Ga 77%, O 23%", "motion": "shifts GaO₄ groups"}, {"frequency_cm-1": 195, "symmetry": "Ag", "relative_intensity": null, "raman_active": true, "kinetic_energy": "Ga 79%, O 21%", "motion": "shifts GaO₄ groups"}, {"frequency_cm-1": 202, "symmetry": "B2g", "relative_intensity": null, "raman_active": true, "kinetic_energy": "Ga 82%, O 18%", "motion": "shifts GaO₄ groups"}, {"frequency_cm-1": 257, "symmetry": "B1g", "relative_intensity": null, "raman_active": true, "kinetic_energy": "O 100%", "motion": "stretches Mn–O"}, {"frequency_cm-1": 279, "symmetry": "B3u (∥ a)", "relative_intensity": 47, "raman_active": false, "kinetic_energy": "O 45%, In 26%, Mn 17%", "motion": "stretches Mn–O"}, {"frequency_cm-1": 283, "symmetry": "B2u (∥ b)", "relative_intensity": 39, "raman_active": false, "kinetic_energy": "Mn 52%, Ga 18%, O 18%", "motion": "stretches Mn–O"}, {"frequency_cm-1": 287, "symmetry": "B1u (∥ c)", "relative_intensity": 13, "raman_active": false, "kinetic_energy": "Mn 32%, In 29%, Ga 28%"}, {"frequency_cm-1": 294, "symmetry": "B2g", "relative_intensity": null, "raman_active": true, "kinetic_energy": "O 96%", "motion": "turns GaO₄ groups"}, {"frequency_cm-1": 301, "symmetry": "B1u (∥ c)", "relative_intensity": 11, "raman_active": false, "kinetic_energy": "Mn 61%, In 33%"}, {"frequency_cm-1": 305, "symmetry": "B3u (∥ a)", "relative_intensity": 56, "raman_active": false, "kinetic_energy": "Mn 36%, O 32%, Ga 25%", "motion": "stretches Mn–O"}, {"frequency_cm-1": 311, "symmetry": "Ag", "relative_intensity": null, "raman_active": true, "kinetic_energy": "O 95%", "motion": "bends GaO₄ groups"}, {"frequency_cm-1": 321, "symmetry": "B3g", "relative_intensity": null, "raman_active": true, "kinetic_energy": "O 97%", "motion": "turns GaO₄ groups"}, {"frequency_cm-1": 342, "symmetry": "B1u (∥ c)", "relative_intensity": 99, "raman_active": false, "kinetic_energy": "O 66%, In 19%", "motion": "bends GaO₄ groups"}, {"frequency_cm-1": 347, "symmetry": "B1g", "relative_intensity": null, "raman_active": true, "kinetic_energy": "O 100%", "motion": "stretches In–O"}, {"frequency_cm-1": 357, "symmetry": "B3u (∥ a)", "relative_intensity": 4, "raman_active": false, "kinetic_energy": "O 92%", "motion": "turns GaO₄ groups"}, {"frequency_cm-1": 364, "symmetry": "Au", "relative_intensity": null, "raman_active": false, "kinetic_energy": "O 94%", "motion": "turns GaO₄ groups"}, {"frequency_cm-1": 376, "symmetry": "B2u (∥ b)", "relative_intensity": 100, "raman_active": false, "kinetic_energy": "O 64%, Ga 19%, In 16%", "motion": "bends GaO₄ groups"}, {"frequency_cm-1": 406, "symmetry": "B2u (∥ b)", "relative_intensity": 13, "raman_active": false, "kinetic_energy": "O 92%", "motion": "turns GaO₄ groups"}, {"frequency_cm-1": 425, "symmetry": "B2g", "relative_intensity": null, "raman_active": true, "kinetic_energy": "O 91%", "motion": "bends GaO₄ groups"}, {"frequency_cm-1": 444, "symmetry": "Ag", "relative_intensity": null, "raman_active": true, "kinetic_energy": "O 89%"}, {"frequency_cm-1": 455, "symmetry": "B3g", "relative_intensity": null, "raman_active": true, "kinetic_energy": "O 84%, Ga 16%"}, {"frequency_cm-1": 457, "symmetry": "B1u (∥ c)", "relative_intensity": 0, "raman_active": false, "kinetic_energy": "O 97%", "motion": "bends GaO₄ groups"}, {"frequency_cm-1": 468, "symmetry": "Au", "relative_intensity": null, "raman_active": false, "kinetic_energy": "O 97%", "motion": "bends GaO₄ groups"}, {"frequency_cm-1": 518, "symmetry": "B3u (∥ a)", "relative_intensity": 86, "raman_active": false, "kinetic_energy": "O 90%", "motion": "stretches Ga–O antisymmetrically"}, {"frequency_cm-1": 525, "symmetry": "B2g", "relative_intensity": null, "raman_active": true, "kinetic_energy": "O 95%", "motion": "stretches Ga–O antisymmetrically"}, {"frequency_cm-1": 536, "symmetry": "B1u (∥ c)", "relative_intensity": 77, "raman_active": false, "kinetic_energy": "O 90%", "motion": "stretches Ga–O antisymmetrically"}, {"frequency_cm-1": 544, "symmetry": "B2u (∥ b)", "relative_intensity": 60, "raman_active": false, "kinetic_energy": "O 89%", "motion": "stretches Ga–O antisymmetrically"}, {"frequency_cm-1": 546, "symmetry": "Ag", "relative_intensity": null, "raman_active": true, "kinetic_energy": "O 95%", "motion": "stretches Ga–O antisymmetrically"}, {"frequency_cm-1": 575, "symmetry": "B3g", "relative_intensity": null, "raman_active": true, "kinetic_energy": "O 96%", "motion": "stretches In–O"}, {"frequency_cm-1": 645, "symmetry": "B1u (∥ c)", "relative_intensity": 0, "raman_active": false, "kinetic_energy": "O 98%", "motion": "stretches Ga–O symmetrically"}, {"frequency_cm-1": 670, "symmetry": "Ag", "relative_intensity": null, "raman_active": true, "kinetic_energy": "O 100%", "motion": "stretches Ga–O symmetrically"}]}, "ground_state": {"method": "r²SCAN+U", "program": "dft", "energy_above_hull_meV_per_atom": 52, "magnetic_order": "antiferromagnetic"}, "notes_on_the_results": {"notes": ["The second strongest line, at 342 cm⁻¹, is 99% as strong as the strongest, so a small error could make them change places.", "The Born charges, as means over directions and each element's atoms, are 2.37 for Mn, 3.24 for In, 3.09 for Ga and −2.18 for O. A line's dipole needn't follow from the mean Born charges, since their principal values run from −2.82 to −1.77 for O."]}, "run_times": {"this_property": ["r²SCAN+U finite-difference Γ-point phonons with their ground state (28 atoms, 120 k-points, spin-polarised): 15 min on 16 vCPUs (Intel Xeon).", "r²SCAN+U single point with Berry-phase polarisation, 16 runs (28 atoms, 180 k-points, spin-polarised): 27 s to 2.9 min each on 16 vCPUs, summing to 29 min.", "HSE06 single point (28 atoms, 24 k-points, spin-polarised): 89 s on 16 vCPUs (Intel Xeon).", "HSE06 DFPT permittivity and Born charges with their ground state (28 atoms, 24 k-points, spin-polarised): 46 min on 32 vCPUs (Intel Xeon).", "Together these used 37 vCPU-hours."]}}